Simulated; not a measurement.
{"formula": "Ca9Bi3N2", "space_group": "P-3m1", "property": "Bader charges", "method": {"name": "r²SCAN+rVV10, with Bader's analysis of the density", "program": "our DFT code", "known_error": "In our tests on over 100 crystals, our DFT code's and VASP's mean charges of an element differed by 0.01 e in the median, and by about 0.3 e at most, in perchlorates, where our DFT code's match a calculation with all the electrons."}, "notes": ["Sites are numbered by element in the order of the structure's list, and are given only where an element's atoms differ by 0.05 e or more.", "A Bader charge is not an oxidation state: in a salt it's usually smaller, and in an alloy it also counts how the atoms share the space.", "Our own script averages the atoms' charges, and gives any maximum of the density on a bond between two like atoms of a non-metal or metalloid to those atoms.", "Electrons between the atoms, as in an electride, count as an atom's unless the density has a maximum there.", "The values leave out spin–orbit coupling."], "structure": {"cell": {"a": 6.964, "c": 8.534}, "sites": [["Ca", "3e", 0.5, 0, 0], ["Ca", "6i", 0.1731, 0.8269, 0.3241], ["Bi", "1a", 0, 0, 0], ["Bi", "2d", "1/3", "2/3", 0.6644], ["N", "2d", "1/3", "2/3", 0.1666]], "relaxed_in": "r²SCAN+rVV10", "starting_structure": "a calculated one from the Alexandria database"}, "values": {"mean_charges_e": {"Ca": 1.3, "Bi": -2.22, "N": -2.05}, "charges_of_unlike_sites_e": {"Ca1": 1.35, "Ca2": 1.27}, "mean_basin_volumes_Å3": {"Ca": 15.6, "Bi": 55.3, "N": 19.7}, "electrons_outside_the_atoms_per_formula_unit": 0.94}, "ground_state": {"method": "r²SCAN+rVV10", "program": "our DFT code", "energy_above_hull_meV_per_atom": 33, "magnetic_order": "none"}, "notes_on_the_results": {"notes": ["The density has maxima away from the nuclei, whose 0.94 electrons per formula unit belong to no atom.", "The basins leave out 4% of the cell, where the density is under 0.001 electrons per bohr³ or belongs to no atom."]}, "run_times": {"this_property": ["Our DFT code, r²SCAN+rVV10 single point with Bader charges (14 atoms, 288 k-points): 12 s on 16 vCPUs (AMD EPYC)."]}}